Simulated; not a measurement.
{"formula": "CaIn2Sb", "space_group": "P4/mmm", "property": "relaxed structure and formation energy", "method": {"name": "r²SCAN+rVV10", "program": "dft"}, "notes": ["A learned potential took the relaxation's first steps, and DFT finished it. No distortion of lower symmetry was looked for, except any that an order of spins or orbitals brings, so the crystal may be unstable against one.", "The values with spin–orbit coupling rest on a further run, with no atom moved. All the others leave it out.", "The hull is built from a list of measured and predicted phases of these elements, in the same method. Most of those were relaxed by a learned potential and then loosely by DFT, which in a few left the potential's cell as it was.", "The states at the Fermi level are averaged over about 0.1 eV.", "The formation energy is relative to fcc Ca, fcc In and rhombohedral Sb.", "Our list of phases has no other structure of this formula, so none was compared."], "structure": {"cell": {"a": 4.549, "c": 5.107}, "sites": [["Ca", "1a", 0, 0, 0], ["In", "2e", 0, 0.5, 0.5], ["Sb", "1c", 0.5, 0.5, 0]], "relaxed_in": "r²SCAN+rVV10", "before_relaxation": {"source": "a calculated one from the Alexandria database", "space_group": "P4/mmm", "cell": {"a": 4.67, "c": 5.027}, "sites": [["Ca", "1a", 0, 0, 0], ["In", "2e", 0, 0.5, 0.5], ["Sb", "1c", 0.5, 0.5, 0]]}}, "values": {"formation_energy_eV_per_atom": -0.502, "energy_above_hull_meV_per_atom": 91, "cohesive_energy_eV_per_atom": 3.08, "band_gap_eV": 0.0, "states_at_fermi_level_per_eV_per_atom": 0.4, "unenhanced_sommerfeld_coefficient_mJ_per_K2_per_mol_of_atoms": 0.94, "density_g_per_cm3": 6.15, "volume_Å3_per_atom": 26.42, "magnetic_order": "none", "formation_energy_with_spin_orbit_eV_per_atom": -0.503, "band_gap_with_spin_orbit_eV": 0.0, "states_at_fermi_level_with_spin_orbit_per_eV_per_atom": 0.4, "dimensions_of_bonding": 3, "is_polar": false, "nearest_neighbours_Å": {"Ca–Sb": 3.22, "In–In": 3.22}, "neighbours": {"Ca": "4 Sb at 3.22 Å and 8 In at 3.42 Å [cuboctahedron]", "In": "4 In at 3.22 Å, 4 Ca at 3.42 Å and 4 Sb at 3.42 Å [cuboctahedron]", "Sb": "4 Ca at 3.22 Å and 8 In at 3.42 Å [cuboctahedron]"}, "lowest_mixture_of_other_formulas": [{"formula": "CaInSb", "space_group": "Cmcm", "share_of_atoms": 0.75, "formation_energy_eV_per_atom": -0.79, "structure_is_from": "Alexandria"}, {"formula": "In", "share_of_atoms": 0.25}], "energy_above_that_mixture_meV_per_atom": 91}, "notes_on_the_results": {"notes": ["No lower state came from starting with parallel or opposed spins."], "on_the_method": {"known_error": "On compounds with a large volume per atom in our tests, it missed measured formation enthalpies by 0.06 eV per atom and volumes by 1.7% on average. Its competing phases and elements may have used any of our builds. Put on one zero, their energies agreed within 0.13 meV per atom in nine of ten, but about one magnetic run in fifty ended in another state."}}, "run_times": {"relaxation_and_ground_state": ["The learned potential PET-MAD, first guess at the structure, which DFT may not use (4 atoms): 13 s on 4 vCPUs (AMD EPYC).", "r²SCAN+rVV10 single point, 9 runs: from 6 s (4 atoms, 5×5×5 k-mesh, spin-polarised) to 13 s (8 atoms, 144 k-points, spin-polarised, light settings) on 4 vCPUs (AMD EPYC), summing to 89 s.", "r²SCAN+rVV10 relaxation (4 atoms, 320 k-points, 6 steps): 13 s on 4 vCPUs (AMD EPYC).", "r²SCAN+rVV10 relaxation (4 atoms, 2,016 k-points, 5 steps): 19 s on 16 vCPUs (AMD EPYC).", "r²SCAN+rVV10 single point with band energies (4 atoms, 400 k-points, bands at 193 k-points): 9 s on 4 vCPUs (AMD EPYC).", "r²SCAN+rVV10 single point with density of states (4 atoms, 1,372 k-points): 18 s on 4 vCPUs (AMD EPYC).", "r²SCAN+rVV10+SOC single point with density of states (4 atoms, 1,372 k-points): 15 s on 16 vCPUs (AMD EPYC).", "Together these used 19 vCPU-minutes."]}}